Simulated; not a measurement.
{"formula": "BaGaUO5", "space_group": "C2/c", "property": "Bader charges", "method": {"name": "r²SCAN+U (U = 1 eV on uranium), with Bader's analysis of the density", "program": "our DFT code", "known_error": "In our tests on over 100 crystals, our DFT code's and VASP's mean charges of an element differed by 0.01 e in the median, and by about 0.3 e at most, in perchlorates, where our DFT code's match a calculation with all the electrons."}, "notes": ["Sites are numbered by element in the order of the structure's list, and are given only where an element's atoms differ by 0.05 e or more.", "A Bader charge is not an oxidation state: in a salt it's usually smaller, and in an alloy it also counts how the atoms share the space.", "Our own script averages the atoms' charges, and gives any maximum of the density on a bond between two like atoms of a non-metal or metalloid to those atoms.", "The values leave out spin–orbit coupling.", "The remaining notes are on the crystal's structure and ground state.", "The ground state's moments on uranium are the spins alone, without the orbital moments that spin–orbit coupling brings. The real moments on uranium, and their order, may be quite different, or they may vanish.", "In our tests on UO₂, CeO₂ and CeF₃, the gap in r²SCAN+U was about 1 to 3 eV too narrow (against the measured gaps in Chen and Kaltsoyannis, J. Phys. Chem. C 126, 11426, 2022; Lukens et al., Chemical Science, 2023; and Itoh et al., Journal of Luminescence, 2009).", "With spin–orbit coupling a gap in r²SCAN+U is usually too narrow, so it needn't be nearer the real one than the gap without.", "r²SCAN+U can choose the wrong magnetic order, or give one to a crystal that really has none."], "values": {"mean_charges_e": {"Ba": 1.63, "Ga": 1.92, "U": 2.86, "O": -1.28}, "charges_of_unlike_sites_e": {"O1": -1.21, "O2": -1.3, "O3": -1.29}, "mean_basin_volumes_Å3": {"Ba": 24.9, "Ga": 9.5, "U": 15.4, "O": 16.2}}, "structure": {"cell": {"a": 7.282, "b": 9.84, "c": 7.938, "beta": 113.13}, "sites": [["Ba", "4e", 0, 0.3363, 0.25], ["Ga", "4e", 0, 0.6869, 0.25], ["U", "4a", 0, 0, 0], ["O", "4e", 0, 0.0719, 0.25], ["O", "8f", 0.0943, 0.204, 0.6098], ["O", "8f", 0.193, 0.4319, 0.9041]], "relaxed_in": "r²SCAN+U (U = 1 eV on uranium)", "starting_structure": "a calculated one from the Alexandria database"}, "ground_state": {"method": "r²SCAN+U", "program": "our DFT code", "energy_above_hull_meV_per_atom": 24, "magnetic_order": "antiferromagnetic"}, "run_times": {"this_property": ["Our DFT code, r²SCAN+U single point with Bader charges (16 atoms, 180 k-points, spin-polarised): 84 s on 16 vCPUs (Intel Xeon)."]}}